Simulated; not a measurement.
{"formula": "C15H15Cl2N3O4", "space_group": "P-1", "property": "spin–orbit splittings at the band edges", "method": {"name": "r²SCAN with spin–orbit coupling", "program": "dft", "known_error": "In our tests on 11 semiconductors with no atom heavier than tellurium, r²SCAN's split-off energies were typically 5% under the measured ones (in Carrier and Wei, arXiv:cond-mat/0403409), while its gaps are usually too narrow, and its spin splittings have had only one test against measurement (Sakano et al., arXiv:1205.3005)."}, "notes": ["The bands, and so the gap, were made self-consistent with spin–orbit coupling, with no atom moved.", "The crystal has an inversion, which with time reversal keeps every level twofold, so no band's spins are split.", "Coordinates of k are in the reciprocal axes of the conventional cell.", "The remaining notes are on the crystal's structure and ground state.", "In a crystal of molecules, the gap in r²SCAN+rVV10 was typically 35 to 45% narrower than by G₀W₀ in our tests."], "caution": "The crystal's structure or ground state is in some doubt; see the notes after the results.", "structure": {"cell": {"a": 8.256, "b": 9.583, "c": 11.783, "alpha": 84.47, "beta": 68.86, "gamma": 65.98}, "sites": [["C", "2i", 0.1065, 0.1932, 0.171], ["C", "2i", 0.1785, 0.5465, 0.5254], ["C", "2i", 0.199, 0.4007, 0.1079], ["C", "2i", 0.2021, 0.0833, 0.6014], ["C", "2i", 0.2159, 0.97, 0.5295], ["C", "2i", 0.239, 0.5182, 0.1357], ["C", "2i", 0.2479, 0.469, 0.9145], ["C", "2i", 0.2665, 0.1978, 0.55], ["C", "2i", 0.2835, 0.6075, 0.0395], ["C", "2i", 0.3044, 0.4246, 0.5847], ["C", "2i", 0.3103, 0.4973, 0.6923], ["C", "2i", 0.2994, 0.9696, 0.4038], ["C", "2i", 0.3562, 0.1911, 0.4241], ["C", "2i", 0.3527, 0.8224, 0.9644], ["C", "2i", 0.3724, 0.077, 0.3513], ["H", "2i", -0.0165, 0.2408, 0.1428], ["H", "2i", 0.0348, 0.6009, 0.591], ["H", "2i", 0.0753, 0.1367, 0.2556], ["H", "2i", 0.1743, 0.4973, 0.4475], ["H", "2i", 0.1664, 0.8823, 0.5712], ["H", "2i", 0.2268, 0.1121, 0.0999], ["H", "2i", 0.2151, 0.3481, 0.7987], ["H", "2i", 0.2365, 0.538, 0.2252], ["H", "2i", 0.2362, 0.6328, 0.4928], ["H", "2i", 0.2138, 0.9049, 0.9653], ["H", "2i", 0.4167, 0.2727, 0.3817], ["H", "2i", 0.4281, 0.8804, 0.9861], ["H", "2i", 0.4505, 0.3745, 0.5201], ["H", "2i", 0.4324, 0.761, 0.8754], ["H", "2i", 0.4415, 0.0723, 0.2536], ["O", "2i", 0.1535, 0.312, 0.1978], ["O", "2i", 0.2377, 0.3061, 0.6292], ["O", "2i", 0.3299, 0.7191, 0.0592], ["O", "2i", 0.3653, 0.6006, 0.6749], ["N", "2i", 0.2055, 0.3723, 0.9977], ["N", "2i", 0.2492, 0.4377, 0.8016], ["N", "2i", 0.2845, 0.5869, 0.929], ["Cl", "2i", 0.1112, 0.0813, 0.7584], ["Cl", "2i", 0.3133, 0.8332, 0.3097]], "relaxed_in": "r²SCAN+rVV10", "starting_structure": "a measured one from the Crystallography Open Database"}, "values": {"r²SCAN_gap_without_the_coupling_eV": 3.61, "r²SCAN_gap_with_the_coupling_eV": 3.61, "valence_top_at": "zone-boundary point k = (0, 0, 0.5)", "conduction_bottom_at": "zone-boundary point k = (0, 0, 0.5)", "valence_spin_splitting_meV": 0, "valence_spin_splitting_coefficient_α_eV_Å": 0, "conduction_spin_splitting_meV": 0, "conduction_spin_splitting_coefficient_α_eV_Å": 0}, "ground_state": {"method": "r²SCAN+rVV10", "program": "dft", "energy_above_hull_meV_per_atom": 303, "magnetic_order": "none"}, "notes_on_the_results": {"notes": ["Without the coupling, neither edge is a threefold level that lies clear of the other bands, so no split-off energy is given.", "The remaining notes are on the crystal's structure and ground state.", "The crystal's relaxation moved far from the starting structure.", "Its volume ends 9% smaller than in the measured structure from which it began. The calculation leaves out thermal and zero-point expansion."]}, "run_times": {"this_property": ["r²SCAN single point, 2 runs (78 atoms): 15 s (18 k-points) and 51 s (60 k-points) on 16 vCPUs (Intel Xeon).", "r²SCAN single point with band energies, 2 runs (78 atoms, 18 k-points): 35 s (bands at 45 k-points) and 64 s (bands at 96 k-points) on 16 vCPUs (Intel Xeon).", "r²SCAN+SOC single point with band energies (78 atoms, 18 k-points, with a search for the band edges over many further k-points): 51 s on 16 vCPUs (Intel Xeon).", "Together these used 58 vCPU-minutes."]}}